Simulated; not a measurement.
{"formula": "Mg2ZrS4", "space_group": "P4_122", "property": "elastic stiffness", "method": {"name": "r²SCAN, from the stresses under strains of about 1% with the atoms relaxed, at 0 K", "program": "dft", "known_error": "In our tests of r²SCAN on semiconductors and insulators without moments, the bulk modulus was typically 6% from the measured one (167 crystals), and the shear modulus 4%, mostly too high (57)."}, "notes": ["The constants are the independent ones, in Voigt's notation, with x along a and y in the plane of a and b.", "The first three moduli are a polycrystal's, as Hill's means of Reuss's and Voigt's bounds, and they give the sound speeds and the Debye temperature. The hydrostatic bulk modulus is a single crystal's, in the limit of zero pressure. The minimum conductivity is Cahill's estimate of what vibrations alone would carry in the same solid fully disordered, at high temperature, and isn't the crystal's.", "An elastically stable crystal can still have unstable vibrations.", "The remaining notes are on the crystal's structure and ground state.", "The gap in r²SCAN is typically 20 to 30% too narrow, by our tests."], "structure": {"cell": {"a": 7.562, "c": 10.611}, "sites": [["Mg", "4a", 0, 0.2461, 0], ["Mg", "4c", 0.2494, 0.2494, 0.375], ["Zr", "4b", 0.5, 0.2359, 0], ["S", "8d", 0.0158, 0.2516, 0.7555], ["S", "8d", 0.2552, 0.4844, 0.9919]], "relaxed_in": "r²SCAN", "starting_structure": "a calculated one from the Alexandria database"}, "values": {"bulk_modulus_GPa": 71.0, "shear_modulus_GPa": 26.7, "young_modulus_GPa": 71.3, "poisson_ratio": 0.33, "elastically_stable": true, "elastic_constants_GPa": {"C11": 114, "C12": 39.3, "C13": 60.4, "C33": 90.8, "C44": 38.0, "C66": 16.5}, "density_g_per_cm3": 2.93, "hydrostatic_bulk_modulus_GPa": 71.0, "bulk_modulus_bounds_GPa": [71.0, 71.0], "shear_modulus_bounds_GPa": [24.4, 29.1], "universal_anisotropy_index": 0.95, "bulk_over_shear_modulus": 2.65, "young_moduli_along_x_y_z_GPa": [73.7, 73.7, 43.2], "linear_compressibilities_along_x_y_z_per_TPa": [4.6, 4.6, 4.9], "longitudinal_sound_speed_km_per_s": 6.03, "transverse_sound_speed_km_per_s": 3.02, "mean_sound_speed_km_per_s": 3.39, "debye_temperature_K": 362, "minimum_lattice_thermal_conductivity_W_per_m_K": 0.86}, "ground_state": {"method": "r²SCAN", "program": "dft", "energy_above_hull_meV_per_atom": 22, "magnetic_order": "none"}, "run_times": {"this_property": ["r²SCAN relaxation in a fixed cell for the elastic constants, 5 runs (28 atoms, 36 k-points): from 19 s (3 steps) to 40 s (5 steps) on 16 vCPUs, summing to 2.5 min."]}}